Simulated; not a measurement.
{"step": "MoO2Cl2* + BH2* → MoO2Cl* + BH2Cl*", "face": "Mo(321)", "about": "Part of a network of reactions for the thermal atomic layer deposition of Mo on itself. The slab was cut from the crystal at rev-vdW-DF2's lattice (a = 3.149 Å), and is 8.2 Å thick, with its lowest 45% of atoms held. It has narrow (110) terraces, between close-packed steps. In rev-vdW-DF2's tests of this slab with Cl, CO and an adatom, a finer k-mesh than the energies' moved an energy of adsorption by up to 0.02 eV (0.9%), a wider cell (where the site was the same) by 0.010 eV (0.5%), and more held layers by 0.007 eV (0.4%), where the percentages are of those energies' mean size.", "method": "Plane-wave PAW DFT in our DFT code. rev-vdW-DF2 made the structures and vibrations, from starts that learned potentials proposed, and r²SCAN+rVV10, optB88-vdW and RPBE are single points on those structures. optB88-vdW is close kin to rev-vdW-DF2, so their agreement shows little, and RPBE has no dispersion, so it binds large fragments too weakly. A star marks what is adsorbed. Each fragment is alone in its cell on a clean face, where a film that grows is crowded and rough. Energies are electronic, with no zero-point energy unless they say so. The slab is Mo66, with its lowest 30 atoms held, in a cell of 1.11 nm² by 25 Å, with a dipole correction. Its k-mesh is 2×2 shifted for structures and 3×3 for energies, which are extrapolated from a Gaussian smearing of 0.2 eV. Each energy had a search for lower electronic states. rev-vdW-DF2's also tested for a magnet, and the other methods have spin only where it found one. Wavenumbers are with the slab held still, so by the reduced mass the stretch of a bond to one of its atoms is too low, by up to about half where that atom is much the lighter. Reactants and products are each at their lowest found, and apart, from runs that aren't among those timed here. For a metal complex that any cycle doses, a whole silane, H2, O2, O3 and N2O, that is only among the forms in which it lands from the gas. Atoms count as bonded within 1.22 times the sum of their covalent radii plus 0.1 Å, and hollows of different stacking aren't told apart.", "search": "The learned potential PET-MAD began 36 scans and 80 guesses with the bonds half made, and refined the lowest, which it also tried at 24 other places. Another learned potential climbed from 32 copies of the lowest tops. DFT tried 1 of the lowest paths, and a lower one may exist. Moves between sites and conformers are taken to be faster than the step. One calculator jumped between all these structures, which is the likely cause of any warning on its trajectory's energy.", "known_errors": ["Against 15 barriers of small molecules on Ru, Rh, Ir and NiAl, derived from measurements (three are those of functionals that match molecular beams, one of them RPBE), the mean absolute error was 0.41 eV (46% of the mean size) in rev-vdW-DF2, 0.50 (55%) in r²SCAN+rVV10, 0.35 (39%) in optB88-vdW and 0.16 (18%) in RPBE. On average rev-vdW-DF2 put the 7 from the gas 0.56 eV (77%) too low, the 5 splittings on the surface 0.29 eV (31%) too low and the 3 recombinations 0.28 eV (22%) too high. In rev-vdW-DF2, 29 differences between them of over 0.2 eV (0.87 on average) were 58% off, and 86% had the right sign. So rev-vdW-DF2 missed our pass mark (0.2 eV and 25%, with differences under 50% off and 85% right in sign). RPBE met it. Trends between faces are barely tested. No measured case had a halogen, a precursor or a large ligand, or was on Mo or a silicide.", "In all 26 whole reactions that were checked against tabulated enthalpies (of metal halides, carbonyls and RuO₄), all four methods put the way from the gaseous precursor to the film too far uphill, by a mean 1.6 to 1.9 eV a molecule (47% to 57% of the mean size). Their spread doesn't show this error, and how it's shared among the steps is unknown.", "A random 162 steps were searched again on PET-MAD alone, about three times as hard and from another seed. In rev-vdW-DF2 its top was over 0.1 eV lower (about 14% of a typical barrier) in 24, and that much higher in 11. Only 10 of the lower ones were converged saddles that lead to the products, and those were at most 0.5 eV lower.", "As a test of the program alone, VASP made r²SCAN+rVV10 single points on the same structures for 1099 steps of smaller fragments without spin. Its barriers differed from our DFT code's by a mean 0.004 eV (0.6% of their mean size), and by at most 0.03."], "outcome": "On the lowest proposed path DFT couldn't converge this step's saddle, so the barrier is only an estimate, which may be too high or too low. The top is no stationary point: DFT relaxed it with its reacting coordinates held where PET-MAD's path was highest, and with springs on any other bond within the adsorbate that was about to part. ", "reaction_energy_eV": {"rev-vdW-DF2": 0.88, "r²SCAN+rVV10": 1.01, "optB88-vdW": 0.84, "RPBE": 0.75, "range": "0.26 eV, 30% of their mean size (0.17 eV without RPBE)", "signs": "agree"}, "in_rev-vdW-DF2": {"apart": {"MoO2Cl2*": "Mo to 6 Mo; Cl to 1 Mo; Cl to 2 Mo; O to 2 Mo (×2)", "BH2*": "B to 4 Mo; H to 1 Mo (×2)", "MoO2Cl*": "Mo to 6 Mo; Cl to 1 Mo; O to 3 Mo; O to 2 Mo", "BH2Cl*": "B to 3 Mo; H to 1 Mo (×2); Cl to 1 Mo"}, "at_the_top": {"bonds_to_the_slab_Å": {"Mo1–Mo(s)": [2.48, 2.65, 2.7, 2.88, 3.03, 3.08], "Cl2–Mo(s)": [2.5], "Cl3–Mo(s)": [2.53], "O4–Mo(s)": [2.05, 2.17, 2.22], "O5–Mo(s)": [2.09, 2.12, 2.17], "B6–Mo(s)": [2.26, 2.36, 2.46], "H7–Mo(s)": [2.01], "H8–Mo(s)": [2.13]}, "own_bonds_Å": {"Mo1–Cl3": 2.44, "Mo1–O4": 2.12, "Mo1–O5": 2.4, "Cl2–B6": 1.94, "B6–H7": 1.26, "B6–H8": 1.25}, "bader_charge_e": -2.93, "bader_charges_e": {"Mo1": 0.67, "Cl2": -0.62, "Cl3": -0.6, "O4": -1.11, "O5": -1.11, "B6": 0.9, "H7": -0.53, "H8": -0.53}, "work_function_eV": {"clean": 4.45, "with_it": 4.49}, "d_band_centre_of_the_bonded_atoms_when_clean_eV": -0.19, "largest_move_of_a_slab_atom_Å": 0.14, "wavenumbers_cm-1": "10 68 110 124 128 165 198 203 207 284 297 331 351 366 368 443 482 484 598 848 869 1113 2044 2161", "structure_Å": "Mo1 0.00 0.00 0.75; Cl2 -0.14 -4.23 2.34; Cl3 -1.92 0.66 2.09; O4 1.92 -0.82 0.38; O5 1.27 2.04 0.87; B6 -0.98 -5.47 1.11; H7 -2.22 -5.28 1.20; H8 -0.62 -6.64 1.36; Mo(s) 0.98 -1.67 -1.38; Mo(s) -1.01 0.29 -1.49; Mo(s) -0.09 2.69 -0.63; Mo(s) 2.00 0.91 -0.73; Mo(s) -2.97 -0.51 0.11; Mo(s) -1.09 -2.38 0.08; Mo(s) 0.92 -4.28 0.08; Mo(s) 3.87 -1.05 -0.64; Mo(s) 2.89 3.21 0.03; Mo(s) -0.02 -6.67 -0.68; Mo(s) -2.09 -4.74 -0.72"}}, "notes": ["Past the top further bonds part, to give MoOCl* + BH2Cl* + O*, so the path doesn't end at the equation's products, and any backward rate follows only from detailed balance."], "run_times": ["a search for a fragment's poses with the learned potential PET-MAD (71 atoms): 1,228 s on 16 vCPUs (AMD EPYC).", "a search for a step's saddles with the learned potential PET-MAD (74 atoms): 3,496 s on 16 vCPUs (Intel Xeon).", "rev-vdW-DF2 search for a saddle and its ends in our DFT code, with the learned potential PET-MAD choosing the steps (74 atoms): 2,610 s on 16 vCPUs (AMD EPYC).", "rev-vdW-DF2 relaxation of a slab in our DFT code (66 atoms): 29 s on 16 vCPUs (AMD EPYC).", "rev-vdW-DF2 single point on a slab in our DFT code, with a search for lower electronic states, 3 runs (66 to 74 atoms): 16 to 589 s each on 16 vCPUs (AMD EPYC, Intel Xeon).", "r²SCAN+rVV10 single point on a slab in our DFT code, with a search for lower electronic states, 2 runs (66 to 74 atoms): 117 to 300 s each on 16 vCPUs (AMD EPYC, Intel Xeon).", "optB88-vdW single point on a slab in our DFT code, with a search for lower electronic states, 2 runs (66 to 74 atoms): 36 to 215 s each on 16 vCPUs (AMD EPYC, Intel Xeon).", "RPBE single point on a slab in our DFT code, with a search for lower electronic states, 2 runs (66 to 74 atoms): 34 to 59 s each on 16 vCPUs (AMD EPYC).", "searches for saddles and their ends with a learned potential, and not DFT (74 atoms): 38 s on one shared H100.", "rev-vdW-DF2 force constants of an adsorbate by finite differences in our DFT code, 2 runs (74 atoms): 291 to 394 s each on 16 vCPUs (AMD EPYC)."]}